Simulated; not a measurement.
{"formula": "La5Ni2Au", "space_group": "I4/mcm", "property": "plasma frequency and Fermi velocity", "method": {"name": "r²SCAN", "program": "The DFT code and BoltzTraP2 26.3.1", "known_error": "In our tests on 28 metals, its plasma frequencies missed the measured ones by 13% in the median and were mostly too high, most of all in the magnets Fe and FeSn, at 1.7 and 2.6 times the measured."}, "notes": ["BoltzTraP2 interpolated the bands from 2326 irreducible k-points. The sums over the Fermi surface are at 300 K, without spin–orbit coupling. The plasma frequency is Drude's, unscreened. All electrons are taken to have one mean free path λ, which isn't calculated. Correlations that make electrons heavier are left out.", "These are the figures of the magnetic order that is given, and can change much with that order."], "caution": "The crystal's structure or ground state is in some doubt; see the notes after the results.", "structure": {"cell": {"a": 8.047, "c": 13.295}, "sites": [["La", "4c", 0, 0, 0], ["La", "16l", 0.1607, 0.6607, 0.139], ["Ni", "8h", 0.382, 0.882, 0], ["Au", "4a", 0, 0, 0.25]], "relaxed_in": "r²SCAN", "starting_structure": "a calculated one from the Alexandria database"}, "values": {"plasma_frequency_eV": 2.37, "rms_fermi_velocity_1e5_m_per_s": 2.58, "resistivity_times_mean_free_path_1e-16_ohm_m2": 25.5, "lowest_plasma_frequency_eV": 2.33, "highest_plasma_frequency_eV": 2.44, "resistivity_times_mean_free_path_along_best_axis_1e-16_ohm_m2": 25.4, "resistivity_times_mean_free_path_along_worst_axis_1e-16_ohm_m2": 25.6, "spin_polarisation_of_current_percent": 3}, "ground_state": {"method": "r²SCAN", "program": "dft", "energy_above_hull_meV_per_atom": 23, "magnetic_order": "ferromagnetic"}, "notes_on_the_results": {"notes": ["The plasma frequency is 2.33 eV in the ab plane and 2.44 along c, with a root mean square of 2.37.", "The resistivity times λ is 25.6 × 10⁻¹⁶ Ω m² in the ab plane and 25.4 along c, with a harmonic mean of 25.5.", "The mean plasma frequency is 1.70 eV for the majority spin and 1.65 eV for the minority spin, which add in squares. In these sums the two spins have 0.42 and 0.46 states per eV and atom, with root-mean-square velocities of 2.67 and 2.49 × 10⁵ m/s. With one relaxation time, the current's spin polarisation is 3%, in favour of the majority spin.", "The remaining notes are on the crystal's structure and ground state.", "DFT often gives a metal weak moments that the real one lacks, so this one's may not be real."]}, "run_times": {"this_property": ["r²SCAN single point with band energies, 18 runs (16 atoms, 200 k-points, spin-polarised): from 60 s (bands at 388 k-points) to 4.9 min (bands at 320 k-points) on 16 vCPUs, summing to 47 min.", "BoltzTraP2, band interpolation and Boltzmann transport, 6 runs (16 atoms): from 4 s (22 bands, 27 irreducible k-points) to 50 s (24 bands, 2,326 irreducible k-points) on 4 vCPUs (Intel Xeon), summing to 79 s.", "Together these used 13 vCPU-hours."]}}